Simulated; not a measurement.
{"formula": "SrCa6Rh", "space_group": "C2/c", "property": "relaxed structure and formation energy", "method": {"name": "r²SCAN", "program": "dft", "known_error": "On alloys and other crystals with few anions or none in our tests, it missed measured formation enthalpies by 0.05 eV per atom and volumes by 1.5% on average. Its competing phases and elements may have used any of our builds. Put on one zero, their energies agreed within 0.13 meV per atom in nine of ten, but about one magnetic run in fifty ended in another state."}, "notes": ["A learned potential took the relaxation's first steps, and DFT finished it. No distortion of lower symmetry was looked for, except any that an order of spins or orbitals brings, so the crystal may be unstable against one.", "The hull is built from a list of measured and predicted phases of these elements, in the same method. Most of those were relaxed by a learned potential and then loosely by DFT, which in a few left the potential's cell as it was.", "In our tests the cohesive energies of 22 transition metals missed by 0.4 eV per atom on average, and a compound carries its elements' errors in proportion.", "The states at the Fermi level are averaged over about 0.1 eV.", "A label such as Ca1 counts that element's sites, in the structure's order.", "The formation energy is relative to fcc Sr (ferromagnetic in r²SCAN, unlike the real metal; the moments lower that metal by about 8 meV per Sr atom), fcc Ca and fcc Rh.", "Our list of phases has no other structure of this formula, so none was compared."], "values": {"formation_energy_eV_per_atom": -0.149, "energy_above_hull_meV_per_atom": 14, "cohesive_energy_eV_per_atom": 2.62, "band_gap_eV": 0.0, "states_at_fermi_level_per_eV_per_atom": 0.69, "unenhanced_sommerfeld_coefficient_mJ_per_K2_per_mol_of_atoms": 1.62, "density_g_per_cm3": 2.22, "volume_Å3_per_atom": 40.24, "magnetic_order": "none", "dimensions_of_bonding": 3, "is_polar": false, "nearest_neighbours_Å": {"Ca–Rh": 2.75, "Sr–Ca": 4.01}, "neighbours": {"Sr": "12 Ca at 4.01 to 4.09 Å [anticuboctahedron]", "Ca1": "1 Rh at 2.75 Å, 10 Ca at 3.85 to 4.16 Å and 2 Sr at 4.01 and 4.09 Å", "Ca2": "1 Rh at 2.76 Å, 10 Ca at 3.88 to 4.22 Å and 2 Sr at 4.04 and 4.07 Å", "Ca3": "1 Rh at 2.78 Å, 10 Ca at 3.85 to 4.13 Å and 2 Sr at 4.06 Å", "Rh": "6 Ca (2 at 2.75, 2 at 2.76 and 2 at 2.78 Å) [octahedron]"}, "lowest_mixture_of_other_formulas": [{"formula": "Ca5Rh", "space_group": "Pnma", "share_of_atoms": 0.75, "formation_energy_eV_per_atom": -0.215, "structure_is_from": "the Materials Project"}, {"formula": "Sr2Ca", "space_group": "P-3m1", "share_of_atoms": 0.188, "formation_energy_eV_per_atom": -0.01, "structure_is_from": "our own calculations"}, {"formula": "Ca", "share_of_atoms": 0.062}], "energy_above_that_mixture_meV_per_atom": 14}, "structure": {"cell": {"a": 13.873, "b": 6.948, "c": 13.648, "beta": 101.81}, "sites": [["Sr", "4e", 0, 0.0843, 0.25], ["Ca", "8f", 0.0775, 0.4088, 0.8973], ["Ca", "8f", 0.1502, 0.0769, 0.5369], ["Ca", "8f", 0.2136, 0.418, 0.1734], ["Rh", "4c", 0.25, 0.25, 0]], "relaxed_in": "r²SCAN", "before_relaxation": {"source": "a calculated one from the Alexandria database", "space_group": "C2/c", "cell": {"a": 13.802, "b": 6.885, "c": 13.563, "beta": 101.7}, "sites": [["Sr", "4e", 0, 0.0819, 0.25], ["Ca", "8f", 0.0758, 0.4114, 0.8962], ["Ca", "8f", 0.1486, 0.081, 0.5366], ["Ca", "8f", 0.2137, 0.4195, 0.1758], ["Rh", "4c", 0.25, 0.25, 0]]}}, "notes_on_the_results": {"notes": ["The relaxed crystal is itself among the listed phases, one from Alexandria.", "No moments survive from a start with parallel spins."]}, "run_times": {"relaxation_and_ground_state": ["The learned potential PET-MAD, first guess at the structure, which DFT may not use (16 atoms): 11 s on 4 vCPUs (Intel Xeon).", "r²SCAN single point, 2 runs (16 atoms): 20 s (50 k-points, light settings) and 80 s (16 k-points, spin-polarised) on 4 vCPUs (AMD EPYC).", "r²SCAN single point (16 atoms, 50 k-points, spin-polarised, light settings): 23 s on 16 vCPUs (AMD EPYC).", "r²SCAN relaxation, 2 runs (16 atoms): 21 s (147 k-points, 3 steps) and 24 s (72 k-points, 5 steps) on 16 vCPUs (AMD EPYC).", "r²SCAN single point with band energies (16 atoms, 72 k-points, bands at 109 k-points): 31 s on 16 vCPUs (AMD EPYC).", "Together these used 34 vCPU-minutes."]}}